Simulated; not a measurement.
{"formula": "Ca2FeNi3Ge4", "space_group": "P-4m2", "property": "orbital make-up of the electronic states", "method": {"name": "r²SCAN, with Löwdin's projections of the states", "program": "our DFT code", "known_error": "In our tests on 61 crystals, our DFT code and VASP agreed within 0.05 eV on a centre and 1 point on a share nine times in ten, but another choice of orbitals often changes a share by 10 to 60% of itself, and typically moves a centre by 0.1 eV, or by 0.3 for an early metal's d and 0.7 for a metal's p."}, "notes": ["Our DFT code projects the states on free atoms' orbitals, made orthogonal by Löwdin's method, and our own script averages over energy, so counts and shares are approximate.", "A shell's centre is the mean energy of the middle 80% of its filled states, over all its element's atoms, and its marks are the means around their 10% and 90% points. Its count includes its share of the bonds, so a formally empty shell has one too.", "Energies are from the Fermi level, and states are counted down to −12 eV, or −17 for Ge 4s and Ge 4p. A shell may have gaps between its marks, so its centre is a mean and needn't be a level. Weight in a distant band can pull a mark far out, and the centre too.", "Densities of states are of both spins, and are converged to about 5%, except beside narrow peaks and in dips. Those at the Fermi level are averaged over about 0.1 eV, so beside a steep edge they take in its tail.", "The rest of the states lies in shells that aren't named, such as most elements' outer s, or in no orbital, as between the atoms. Most metals' empty p shells aren't projected on, so their neighbours' counts and shares take in part of that weight.", "The empty d shell of Ca is projected on for the shares, and not for the counts.", "The d shell of Ca is wide enough to take in part of the neighbours' states, so its weight at the Fermi level can be too high.", "The remaining notes are on the crystal's structure and ground state.", "r²SCAN puts the magnetic metals Cr, Fe and Co too low in energy beside many of their compounds, so one that has been made can seem unstable, most of all where that element is among its competing phases.", "r²SCAN can give a metal moments that are too large, or that the real one lacks, and can choose the wrong order."], "caution": "The crystal's structure or ground state is in some doubt; see the notes after the results.", "values": {"filled_shells": {"Fe 3d": {"electrons_per_atom": 6.7, "centre_eV": -2.74, "lower_mark_eV": -4.3, "upper_mark_eV": -0.6}, "Ni 3d": {"electrons_per_atom": 8.9, "centre_eV": -2.03, "lower_mark_eV": -3.4, "upper_mark_eV": -0.9}, "Ge 4s": {"electrons_per_atom": 1.5, "centre_eV": -8.92, "lower_mark_eV": -11.0, "upper_mark_eV": -4.1}, "Ge 4p": {"electrons_per_atom": 3.3, "centre_eV": -3.22, "lower_mark_eV": -6.2, "upper_mark_eV": -0.7}}, "states_at_the_fermi_level_per_eV_per_atom": 0.48, "mean_states_per_eV_per_atom_in_ranges_from_the_fermi_level": {"−1.5 to 0 eV": 0.75, "−0.3 to 0 eV": 0.55, "0 to 0.3 eV": 0.45, "0 to 1.5 eV": 0.47}, "shares_at_the_fermi_level_percent": {"Ge 4p": 30, "Ni 3d": 28, "Fe 3d": 20, "Ca 3d": 12, "Ge 4s": 2, "the rest": 7}, "states_at_the_fermi_level_per_eV_per_atom_of_its_element": {"Ca 3d": 0.3, "Fe 3d": 0.98, "Ni 3d": 0.45, "Ge 4s": 0.026, "Ge 4p": 0.36}}, "structure": {"cell": {"a": 4.037, "c": 10.019}, "sites": [["Ca", "2g", 0, 0.5, 0.2543], ["Fe", "1a", 0, 0, 0], ["Ni", "1b", 0.5, 0.5, 0], ["Ni", "2g", 0, 0.5, 0.6263], ["Ge", "1c", 0.5, 0.5, 0.5], ["Ge", "1d", 0, 0, 0.5], ["Ge", "2g", 0, 0.5, 0.866]], "relaxed_in": "r²SCAN", "starting_structure": "a calculated one from the Alexandria database"}, "ground_state": {"method": "r²SCAN", "program": "our DFT code", "energy_above_hull_meV_per_atom": 49, "magnetic_order": "antiferromagnetic"}, "notes_on_the_results": {"notes": ["Within 1.5 eV of the Fermi level the density of states, per eV and atom and averaged over about 0.1 eV, is highest (1.10) at the lower end of that range. Within 1.5 eV of the Fermi level it is lowest (0.25) at the upper end of that range.", "The remaining notes are on the crystal's structure and ground state.", "In its magnetic order, a distortion strains the crystal by up to 0.4% and shifts atoms by up to 0.02 Å, which is averaged out in the structure that is given."]}, "run_times": {"this_property": ["Our DFT code, r²SCAN single point with density of states, 2 runs (20 atoms, 180 k-points, 896-point k-mesh for the density of states, spin-polarised): 2.9 to 3.0 min each on 16 vCPUs (AMD EPYC).", "Of these, the runs added for the analysis of the shells (methods run: r²SCAN) used 46 vCPU-minutes.", "Of these, the runs added for the analysis of the Fermi level (methods run: r²SCAN) used 48 vCPU-minutes.", "A calculation may also rest on runs that weren't added for it."]}}